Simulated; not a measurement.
{"formula": "Na4CdU3N8", "space_group": "R-3m", "property": "point defect", "of": {"defect": "N vacancy", "site": ["N", "18h", 0.1482, 0.8518, 0.1037]}, "method": {"name": "HSE06 supercell at one k-point, with the atoms held where r²SCAN left them after a search in PBEsol, and corrected for its size", "program": "VASP 6.6.1, with our DFT code for the band gap and the permittivities, and pydefect 0.10.1 for the correction", "known_error": "Seven anion vacancies' levels were 0.5 eV from measured ones on average."}, "notes": ["Charges from +3 to −1 were calculated, in a supercell of 64 atoms whose images lie 9.7 Å apart. There, at one mean-value k-point, away from Γ, VASP relaxed eleven defect structures with PBEsol, and then, with r²SCAN, the best at each charge that the defect held. A relaxation stops, often at its first step in the second functional, once it is predicted to gain under 4 meV more in the first or 8 meV in the second, and that gain is counted. One that runs out of steps may have up to 50 meV left. The size correction (after Kumagai and Oba) uses a static permittivity of 9 to 30 by axis. Of two sites it is on the one that is lowest at a charge of +3, by 1.88 eV in PBEsol. Its other charges were started only there, and on another site its levels may differ.", "The remaining notes are on the crystal's structure and ground state.", "One of its competing phases is an azide, and r²SCAN makes azides too stable beside N₂. So an azide can seem stable though the real one would release energy by giving off N₂.", "In our tests against measurement, r²SCAN bound U₂N₃ too strongly, by 0.12 to 0.15 eV per atom, though it had UN's formation energy right.", "With spin–orbit coupling a gap in r²SCAN is usually too narrow, so it needn't be nearer the real one than the gap without."], "caution": "Some of these results are doubtful; see the notes after them.", "values": {"host_band_gap_eV": 2.27, "stable_charges": [3, 2, 1, 0], "transition_levels": [{"charges": "+3/+2", "above_valence_band_eV": 0.51, "below_conduction_band_eV": 1.77}, {"charges": "+2/+1", "above_valence_band_eV": 1.08, "below_conduction_band_eV": 1.19}, {"charges": "+1/0", "above_valence_band_eV": 1.17, "below_conduction_band_eV": 1.1}]}, "structure": {"cell": {"a": 6.901, "c": 16.82}, "sites": [["Na", "3a", 0, 0, 0], ["Na", "9e", 0.5, 0, 0], ["Cd", "3b", 0, 0, 0.5], ["U", "9d", 0.5, 0, 0.5], ["N", "6c", 0, 0, 0.23], ["N", "18h", 0.1482, 0.8518, 0.1037]], "relaxed_in": "r²SCAN", "starting_structure": "a calculated one from the Alexandria database"}, "ground_state": {"method": "r²SCAN", "program": "our DFT code", "energy_above_hull_meV_per_atom": 27, "magnetic_order": "none"}, "notes_on_the_results": {"notes": ["VASP then ran HSE06 on four of the defect's structures and on the perfect cell, with the atoms held. Those are the states that were stable in r²SCAN or might become so, and the hybrid hasn't tested any other charge. The valence-band top is the perfect cell's highest level, moved by r²SCAN's step from its k-point to the true top, and the gap of 2.3 eV is HSE06's by our DFT code. These values leave out spin–orbit coupling, which narrows the ground state's gap by 0.21 eV.", "As the Fermi level rises through the gap, the defect's charge goes from +3 to +2, then +1, then 0. (+3/+2) lies 0.51 eV above the valence-band top and 1.77 eV below the conduction-band bottom. (+2/+1) lies 1.08 eV above the valence-band top and 1.19 eV below the conduction-band bottom. (+1/0) lies 1.17 eV above the valence-band top and 1.10 eV below the conduction-band bottom. No negative state was found to be stable in the gap.", "Counting from the valence-band top, the study from r²SCAN's energies, in the same gap, has (+3/+2) at 0.38 eV; (+2/+1) at 1.03 eV; (+1/0) at 1.27 eV.", "At a charge of +3, its 2 nearest U (at first 2.17 Å away) move about 0.1 Å outwards, its nearest Cd (at first 2.45 Å away) moves about 0.15 Å outwards, and its nearest Na (at first 2.49 Å away) moves about 0.15 Å outwards. At a charge of +2, with one unpaired electron and 75% of the atoms' spin on two U, its 2 nearest U (at first 2.17 Å away) move about 0.05 Å outwards, its nearest Cd (at first 2.45 Å away) moves about 0.1 Å outwards, and its nearest Na (at first 2.49 Å away) moves about 0.1 Å outwards. At a charge of +1, its 2 nearest U (at first 2.17 Å away) move about 0.1 Å outwards, its nearest Cd (at first 2.45 Å away) moves about 0.3 Å inwards, and its nearest Na (at first 2.49 Å away) moves about 0.05 Å outwards. At a charge of 0, with one unpaired electron and 89% of the atoms' spin on one U, its 2 nearest U (at first 2.17 Å away) move about 0.1 Å outwards, its nearest Cd (at first 2.45 Å away) moves about 0.35 Å inwards, and its nearest Na (at first 2.49 Å away) moves about 0.05 Å outwards.", "At a charge of +2, HSE06 leaves a force of 0.8 eV/Å, net of any in the perfect cell, on an atom, so that state might gain up to some tenths of an eV by relaxing.", "Much of the conduction-band bottom lies on U, whose 5f levels r²SCAN misplaces, so the defect's levels are less sure than usual.", "The charge +1 is stable by only 0.04 eV, which is within this method's error, so it may not be stable at all.", "The remaining notes are on the crystal's structure and ground state.", "At its size, the gap in r²SCAN is typically 20 to 40% too narrow, by our tests, and can be under half the real one."]}, "run_times": {"this_property": ["Our DFT code, r²SCAN single point (16 atoms, 50 k-points): 9 s on 4 vCPUs (Intel Xeon).", "Our DFT code, HSE06 single point (16 atoms, 4×4×4 k-mesh): 36 s on 16 vCPUs (Intel Xeon).", "Our DFT code, r²SCAN single point with band energies (16 atoms, 108 k-points, bands at 4 k-points): 18 s on 4 vCPUs (Intel Xeon).", "Our DFT code, r²SCAN DFPT Γ-point phonons, permittivity and Born charges with their ground state (16 atoms, 98 k-points, 256-point k-mesh for the field's response in a reduced basis): 19 min on 16 vCPUs (Intel Xeon).", "pydefect, finite-size charge corrections, 15 runs: 2 to 5 s each on 4 vCPUs, summing to 44 s.", "Its runs, timed or not, include those on the perfect crystal, and the semilocal search for the defect's structures."]}}